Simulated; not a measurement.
{"formula": "BaAu2Al3", "space_group": "Cmcm", "property": "Mössbauer parameters", "of": {"nucleus": "197Au"}, "method": {"name": "r²SCAN", "program": "dft", "known_error": "Those of linear gold(I) were 11 to 38% too small, and those of square-planar gold(III) up to 1.9 mm/s off, most of all where the measured one is near zero."}, "notes": ["Spin–orbit coupling is left out, which can move the gradients at and beside Au. In our tests it moved some heavy elements' by next to nothing, and Bi's in Bi₂Se₃ by over half.", "The line was fitted to shifts from −1.47 to +2.45 mm/s, so one outside that range may be further off."], "values": {"sites": {"Au": {"isomer_shift_mm_per_s": null, "quadrupole_splitting_mm_per_s": -0.67, "Vzz_1e21_V_per_m2": -6.19, "asymmetry": 0.4, "Vzz_axis": "at 34° to its shortest bond (to Al)"}}}, "structure": {"cell": {"a": 10.957, "b": 8.372, "c": 5.621}, "sites": [["Ba", "4c", 0, 0.1569, 0.25], ["Au", "8e", 0.2982, 0, 0], ["Al", "4c", 0, 0.5807, 0.25], ["Al", "8g", 0.1933, 0.7758, 0.25]], "relaxed_in": "r²SCAN", "starting_structure": "a calculated one from the Alexandria database"}, "ground_state": {"method": "r²SCAN", "program": "dft", "energy_above_hull_meV_per_atom": 86, "magnetic_order": "none"}, "notes_on_the_results": {"notes": ["The parameters are for atoms at rest. Velocities are for the γ ray of 77.3 keV. The splitting has the sign of eQVzz, for the ground level's tabulated quadrupole moment Q of +547 mb (Stone, IAEA, INDC(NDS)-0833, 2021).", "At Au the isomer shift comes out as +2.70 mm/s.", "At Au, a coarser mesh of k-points changes the quadrupole splitting by 0.05 mm/s.", "By Löwdin's projections in the DFT code, Au's d orbitals hold 9.57 electrons, and dxy + dx²−y² − (dxz + dyz)/2 − dz² is +0.01, with z along the axis of Vzz. These counts move charge from anions to cations, so they compare only between sites with like neighbours, and to about 0.03 electron. A positive imbalance makes Vzz more positive, but uneven p orbitals, which aren't counted, often outweigh it.", "The isomer shift is against a source in Pt, from the density at the nucleus by a straight line that is fitted to the measured shifts of 12 sites. It misses those by nearly a fifth of their range, so the shift isn't given as a value."]}, "run_times": {"this_property": ["r²SCAN single point with electric field gradients (12 atoms, 720 k-points): 86 s on 4 vCPUs (Intel Xeon).", "r²SCAN single point with electric field gradients on a coarser k-mesh as a check (12 atoms, 360 k-points): 44 s on 4 vCPUs (Intel Xeon).", "r²SCAN single point (12 atoms, 360 k-points): 12 s on 16 vCPUs (Intel Xeon).", "Together these used 12 vCPU-minutes."]}}